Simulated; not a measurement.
{"formula": "LiH2SeI", "space_group": "Pmma", "property": "relaxed structure and formation energy", "method": {"name": "r²SCAN+rVV10", "program": "dft", "known_error": "On layered crystals in our tests, it missed measured formation enthalpies by 0.08 eV per atom and volumes by 1.9% on average. Its competing phases and elements may have used any of our builds. Put on one zero, their energies agreed within 0.13 meV per atom in nine of ten, but about one magnetic run in fifty ended in another state."}, "notes": ["A learned potential took the relaxation's first steps, and DFT finished it. No distortion of lower symmetry was looked for, except any that an order of spins or orbitals brings, so the crystal may be unstable against one.", "The values with spin–orbit coupling rest on a further run, with no atom moved. All the others leave it out.", "The hull is built from a list of measured and predicted phases of these elements, in the same method. Most of those were relaxed by a learned potential and then loosely by DFT, which in a few left the potential's cell as it was.", "The formation energy leaves out zero-point energy, which matters with so much hydrogen.", "Our list of phases has no other structure of this formula, so none was compared.", "The gap in r²SCAN+rVV10 is typically 20 to 30% too narrow, by our tests.", "With spin–orbit coupling a gap in r²SCAN+rVV10 is usually too narrow, so it needn't be nearer the real one than the gap without."], "values": {"formation_energy_eV_per_atom": -0.531, "energy_above_hull_meV_per_atom": 22, "cohesive_energy_eV_per_atom": 2.62, "band_gap_eV": 3.63, "gap_is_direct": false, "least_direct_gap_eV": 3.92, "density_g_per_cm3": 3.44, "volume_Å3_per_atom": 20.75, "magnetic_order": "none", "formation_energy_with_spin_orbit_eV_per_atom": -0.525, "band_gap_with_spin_orbit_eV": 3.45, "least_direct_gap_with_spin_orbit_eV": 3.63, "dimensions_of_bonding": 2, "is_polar": false, "nearest_neighbours_Å": {"H–Se": 1.48, "Li–Se": 2.74, "H–I": 2.77}, "neighbours": {"Li": "2 Se at 2.74 Å and 4 I at 2.99 Å [LiSe₂I₄ octahedron, angles 82 to 98°]", "H": "1 Se at 1.48 Å, facing 1 I at 2.77 Å (Se–H···I 158°)", "Se": "2 H at 1.48 Å (90° apart) and 2 Li at 2.74 Å (Li–Se–Li 83°)", "I": "2 H at 2.77 Å (bonded to other atoms) and 4 Li at 2.99 Å"}, "shortest_distances_of_other_pairs_Å": {"Li–Li": 3.65}, "lowest_mixture_of_other_formulas": [{"formula": "H2Se", "space_group": "Pbcm", "share_of_atoms": 0.6, "formation_energy_eV_per_atom": -0.012, "structure_is_by_analogy": true}, {"formula": "LiI", "space_group": "Fm-3m", "share_of_atoms": 0.4, "formation_energy_eV_per_atom": -1.365, "structure_is_from": "the Materials Project"}], "energy_above_that_mixture_meV_per_atom": 22}, "structure": {"cell": {"a": 7.297, "b": 4.261, "c": 6.673}, "sites": [["Li", "2a", 0, 0, 0], ["H", "4k", 0.25, 0.2453, 0.4625], ["Se", "2e", 0.25, 0, 0.3063], ["I", "2f", 0.25, 0.5, 0.8438]], "relaxed_in": "r²SCAN+rVV10", "before_relaxation": {"source": "a calculated one, made by putting other elements into a structure from the Materials Project or the Crystallography Open Database and relaxing it with the learned potential PET-OMat", "space_group": "Pmma", "cell": {"a": 7.567, "b": 4.386, "c": 6.662}, "sites": [["Li", "2a", 0, 0, 0], ["H", "4k", 0.25, 0.2396, 0.4543], ["Se", "2e", 0.25, 0, 0.2949], ["I", "2f", 0.25, 0.5, 0.8412]]}}, "notes_on_the_results": {"notes": ["Through its 2 Se and 4 I, Li shares faces with 2 Li, edges with 2 Li, and corners with 4 Li (Li–I–Li 139°).", "The strongest bonds, judged by their lengths, form layers, and the shortest contact between those is H–I at 2.77 Å.", "The formation energy is relative to bcc Li, H₂ molecules, trigonal Se and solid I₂.", "No moments survive from a start with parallel spins.", "The band gap is indirect, from a point near k = (0.32, 0, 0) to the zone-boundary point k = (0, 0.5, 0.5). The least direct gap lies at the zone-boundary point k = (0, 0.5, 0.5). Here k is in the reciprocal axes of the conventional cell."]}, "run_times": {"relaxation_and_ground_state": ["r²SCAN+rVV10 single point, 2 runs (10 atoms): 6 s (45 k-points) and 10 s (54 k-points, spin-polarised) on 4 vCPUs (Intel Xeon).", "r²SCAN+rVV10 relaxation (10 atoms, 54 k-points, 7 steps): 16 s on 4 vCPUs (Intel Xeon).", "r²SCAN+rVV10 relaxation (10 atoms, 200 k-points, 2 steps): 7 s on 16 vCPUs (Intel Xeon).", "r²SCAN+rVV10 single point with band energies (10 atoms, 48 k-points, bands at 80 k-points): 9 s on 16 vCPUs (Intel Xeon).", "r²SCAN+rVV10 single point with band energies (10 atoms, 48 k-points, bands at 23 k-points): 9 s on 4 vCPUs (Intel Xeon).", "r²SCAN+rVV10+SOC single point with band energies, 2 runs (10 atoms, 45 k-points): 6 s (bands at 12 k-points) and 9 s (with a search for the band edges over many further k-points) on 16 vCPUs (Intel Xeon).", "Together these used 11 vCPU-minutes."]}}